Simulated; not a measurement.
{"formula": "NbCoIrGa", "space_group": "I-4m2", "property": "plasma frequency and Fermi velocity", "method": {"name": "r²SCAN", "program": "The DFT code and BoltzTraP2 26.3.1", "known_error": "In our tests on 28 metals, its plasma frequencies missed the measured ones by 13% in the median and were mostly too high, most of all in the magnets Fe and FeSn, at 1.7 and 2.6 times the measured."}, "notes": ["BoltzTraP2 interpolated the bands from 2041 irreducible k-points. The sums over the Fermi surface are at 300 K, without spin–orbit coupling. The plasma frequency is Drude's, unscreened. All electrons are taken to have one mean free path λ, which isn't calculated. Correlations that make electrons heavier are left out.", "The remaining notes are on the crystal's structure and ground state.", "r²SCAN puts the magnetic metals Cr, Fe and Co too low in energy beside many of their compounds, so one that has been made can seem unstable, most of all where that element is among its competing phases."], "structure": {"cell": {"a": 3.934, "c": 7.225}, "sites": [["Nb", "2a", 0, 0, 0], ["Co", "2c", 0, 0.5, 0.25], ["Ir", "2d", 0, 0.5, 0.75], ["Ga", "2b", 0, 0, 0.5]], "relaxed_in": "r²SCAN", "starting_structure": "a calculated one from the Alexandria database"}, "values": {"plasma_frequency_eV": 2.35, "rms_fermi_velocity_1e5_m_per_s": 3.61, "resistivity_times_mean_free_path_1e-16_ohm_m2": 36.8, "lowest_plasma_frequency_eV": 1.62, "highest_plasma_frequency_eV": 3.38, "resistivity_times_mean_free_path_along_best_axis_1e-16_ohm_m2": 18.8, "resistivity_times_mean_free_path_along_worst_axis_1e-16_ohm_m2": 70.6}, "ground_state": {"method": "r²SCAN", "program": "dft", "energy_above_hull_meV_per_atom": 80, "magnetic_order": "none"}, "notes_on_the_results": {"notes": ["The plasma frequency is 1.62 eV in the ab plane and 3.38 along c, with a root mean square of 2.35. On their own k-mesh, these sums have 0.23 states per eV and atom at the Fermi level.", "The resistivity times λ is 70.6 × 10⁻¹⁶ Ω m² in the ab plane and 18.8 along c, with a harmonic mean of 36.8."]}, "run_times": {"this_property": ["r²SCAN single point with band energies, 6 runs (4 atoms, 800 k-points): from 14 s (bands at 163 k-points) to 35 s (bands at 851 k-points) on 4 vCPUs (AMD EPYC), summing to 2.2 min.", "r²SCAN single point with band energies (4 atoms, 800 k-points, bands at 2,041 k-points): 19 s on 16 vCPUs (AMD EPYC).", "BoltzTraP2, band interpolation and Boltzmann transport, 4 runs (4 atoms, 5 bands): from 6 s (163 irreducible k-points) to 35 s (2,041 irreducible k-points) on 4 vCPUs (AMD EPYC), summing to 56 s.", "Together these used 18 vCPU-minutes."]}}